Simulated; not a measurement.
{"formula": "WMo2Cr", "space_group": "F-43m", "property": "plasma frequency and Fermi velocity", "method": {"name": "r²SCAN", "program": "The DFT code and BoltzTraP2 26.3.1", "known_error": "In our tests on 28 metals, its plasma frequencies missed the measured ones by 13% in the median and were mostly too high, most of all in the magnets Fe and FeSn, at 1.7 and 2.6 times the measured."}, "notes": ["BoltzTraP2 interpolated the bands from 752 irreducible k-points. The sums over the Fermi surface are at 300 K, without spin–orbit coupling. The plasma frequency is Drude's, unscreened. All electrons are taken to have one mean free path λ, which isn't calculated. Correlations that make electrons heavier are left out.", "These are the figures of the magnetic order that is given, and can change much with that order.", "The remaining notes are on the crystal's structure and ground state.", "r²SCAN puts the magnetic metals Cr, Fe and Co too low in energy beside many of their compounds, so one that has been made can seem unstable, most of all where that element is among its competing phases.", "r²SCAN can give a metal moments that are too large, or that the real one lacks, and can choose the wrong order."], "structure": {"cell": {"a": 6.177}, "sites": [["W", "4a", 0, 0, 0], ["Mo", "4b", 0.5, 0.5, 0.5], ["Mo", "4c", 0.25, 0.25, 0.25], ["Cr", "4d", 0.75, 0.75, 0.75]], "relaxed_in": "r²SCAN", "starting_structure": "a calculated one from the Open Quantum Materials Database"}, "values": {"plasma_frequency_eV": 5.44, "rms_fermi_velocity_1e5_m_per_s": 6.49, "resistivity_times_mean_free_path_1e-16_ohm_m2": 12.2, "spin_polarisation_of_current_percent": -24}, "ground_state": {"method": "r²SCAN", "program": "dft", "energy_above_hull_meV_per_atom": 119, "magnetic_order": "ferromagnetic"}, "notes_on_the_results": {"notes": ["The mean plasma frequency is 3.34 eV for the majority spin and 4.29 eV for the minority spin, which add in squares. In these sums the two spins have 0.16 and 0.24 states per eV and atom, with root-mean-square velocities of 6.28 and 6.63 × 10⁵ m/s. With one relaxation time, the current's spin polarisation is 24%, in favour of the minority spin."]}, "run_times": {"this_property": ["r²SCAN single point with band energies, 6 runs (4 atoms, 15×15×15 k-mesh, spin-polarised): from 21 s (bands at 56 k-points) to 37 s (bands at 320 k-points) on 4 vCPUs (AMD EPYC), summing to 2.9 min.", "r²SCAN single point with band energies (4 atoms, 15×15×15 k-mesh, bands at 752 k-points, spin-polarised): 15 s on 16 vCPUs (AMD EPYC).", "BoltzTraP2, band interpolation and Boltzmann transport, 4 runs (4 atoms): from 17 s (10 bands, 120 irreducible k-points) to 31 s (10 bands, 752 irreducible k-points) on 4 vCPUs (AMD EPYC), summing to 93 s.", "Together these used 22 vCPU-minutes."]}}